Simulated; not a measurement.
{"formula": "Na6O(PO4)Br", "space_group": "F-43m", "property": "band gap", "method": {"name": "HSE06, without phonons or spin–orbit coupling, but for the values that name the coupling", "program": "dft", "known_error": "In our tests on 150 semiconductors to which it gave 1 to 4 eV, HSE06 missed the measured gap by 0.3 eV on average, and was up to about 1 eV too narrow in ionic ones."}, "values": {"band_gap_eV": 3.97, "gap_type": "indirect", "valence_top_at": "W", "conduction_bottom_at": "Γ", "least_direct_gap_eV": 4.03, "least_direct_gap_at": "Γ", "band_gap_with_spin_orbit_eV": 3.97}, "structure": {"cell": {"a": 9.378}, "sites": [["Na", "24f", 0.2359, 0, 0], ["P", "4c", 0.25, 0.25, 0.25], ["O", "4a", 0, 0, 0], ["O", "16e", 0.3456, 0.3456, 0.3456], ["Br", "4d", 0.75, 0.75, 0.75]], "relaxed_in": "r²SCAN", "starting_structure": "a calculated one, made by putting other elements into a structure from the Materials Project or the Crystallography Open Database and relaxing it with the learned potential PET-OMat"}, "ground_state": {"method": "r²SCAN", "program": "dft", "energy_above_hull_meV_per_atom": 18, "band_gap_eV": 3.01, "magnetic_order": "none"}, "notes_on_the_results": {"notes": ["Spin–orbit coupling doesn't change the gap in r²SCAN on this structure, and so is taken not to change HSE06's."]}, "run_times": {"this_property": ["HSE06 single point with band energies (13 atoms, 3×3×3 k-mesh, bands at 3 k-points): 10 s on 16 vCPUs (AMD EPYC).", "r²SCAN+SOC single point with band energies (13 atoms, 4×4×4 k-mesh, with a search for the band edges over many further k-points): 14 s on 16 vCPUs (AMD EPYC).", "Together these used 6.4 vCPU-minutes.", "Of these, the runs added for a study of the band edges with spin–orbit coupling (methods run: r²SCAN+SOC) used 3.7 vCPU-minutes.", "A calculation may also rest on runs that weren't added for it."]}}